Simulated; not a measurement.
{"formula": "Sr3SbSe4", "space_group": "I4/mmm", "property": "orbital make-up of the electronic states", "method": {"name": "r²SCAN+rVV10, with Löwdin's projections of the states", "program": "our DFT code", "known_error": "In our tests on 61 crystals, our DFT code and VASP agreed within 0.05 eV on a centre and 1 point on a share nine times in ten, but another choice of orbitals often changes a share by 10 to 60% of itself, and typically moves a centre by 0.1 eV, or by 0.3 for an early metal's d and 0.7 for a metal's p."}, "notes": ["Our DFT code projects the states on free atoms' orbitals, made orthogonal by Löwdin's method, and our own script averages over energy, so counts and shares are approximate.", "A shell's centre is the mean energy of the middle 80% of its filled states, over all its element's atoms, and its marks are the means around their 10% and 90% points. Its count includes its share of the bonds, so a formally empty shell has one too.", "Energies are from the Fermi level, and states are counted down to −17 eV. A shell may have gaps between its marks, so its centre is a mean and needn't be a level. Weight in a distant band can pull a mark far out, and the centre too.", "Densities of states are of both spins, and are converged to about 5%, except beside narrow peaks and in dips. Those at the Fermi level are averaged over about 0.1 eV, so beside a steep edge they take in its tail.", "The rest of the states lies in shells that aren't named, such as most elements' outer s, or in no orbital, as between the atoms. Most metals' empty p shells aren't projected on, so their neighbours' counts and shares take in part of that weight.", "The empty d shell of Sr is projected on for the shares, and not for the counts.", "The d shell of Sr is wide enough to take in part of the neighbours' states, so its weight at the Fermi level can be too high.", "These states are calculated without spin–orbit coupling, which would split Sb 5p and Se 4p."], "structure": {"cell": {"a": 6.218, "c": 12.221}, "sites": [["Sr", "2a", 0, 0, 0], ["Sr", "4d", 0, 0.5, 0.25], ["Sb", "2b", 0, 0, 0.5], ["Se", "4c", 0, 0.5, 0], ["Se", "4e", 0, 0, 0.2573]], "relaxed_in": "r²SCAN+rVV10", "starting_structure": "a calculated one from the Alexandria database"}, "values": {"filled_shells": {"Sb 5s": {"electrons_per_atom": 1.9, "centre_eV": -9.29, "lower_mark_eV": -11.6, "upper_mark_eV": -3.7}, "Sb 5p": {"electrons_per_atom": 2.8, "centre_eV": null, "lower_mark_eV": null, "upper_mark_eV": -0.4}, "Se 4p": {"electrons_per_atom": 5.1, "centre_eV": -3.53, "lower_mark_eV": -4.9, "upper_mark_eV": -2.7}}, "states_at_the_fermi_level_per_eV_per_atom": 0.11, "mean_states_per_eV_per_atom_in_ranges_from_the_fermi_level": {"−1.5 to 0 eV": 0.083, "−0.3 to 0 eV": 0.12, "0 to 0.3 eV": 0.11, "0 to 1.5 eV": 0.36}, "shares_at_the_fermi_level_percent": {"Sb 5p": 67, "Se 4p": 22, "Sb 5s": 2, "Sr 4d": 2, "the rest": 7}, "states_at_the_fermi_level_per_eV_per_atom_of_its_element": {"Sr 4d": 0.006, "Sb 5s": 0.017, "Sb 5p": 0.58, "Se 4p": 0.048}}, "ground_state": {"method": "r²SCAN+rVV10", "program": "our DFT code", "energy_above_hull_meV_per_atom": 102, "magnetic_order": "none"}, "notes_on_the_results": {"notes": ["Part of Sb 5p lies far down, among the s bands, which pull its lower mark down to −7.9 eV, and can pull its centre too, which comes out at −3.66 eV, so neither is given as a value.", "Within 1.5 eV of the Fermi level the density of states, per eV and atom and averaged over about 0.1 eV, is highest (0.79) at +1.10 eV. Unaveraged, it is under 0.002, as in a gap or a very light band, from about −1.86 to −1.01 eV."]}, "run_times": {"this_property": ["Our DFT code, r²SCAN+rVV10 single point with density of states, 2 runs (8 atoms, 7×7×7 k-mesh, 12×12×12 k-mesh for the density of states): 21 to 37 s each on 16 vCPUs.", "Of these, the runs added for the analysis of the shells (methods run: r²SCAN+rVV10) used 5.6 vCPU-minutes.", "Of these, the runs added for the analysis of the Fermi level (methods run: r²SCAN+rVV10) used 9.9 vCPU-minutes.", "A calculation may also rest on runs that weren't added for it."]}}